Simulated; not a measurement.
{"formula": "HgSe", "space_group": "F-43m", "property": "the elastic constants, and the bulk, shear and Young's moduli", "method": {"name": "small strains, starting from the crystal as relaxed in r²SCAN+rVV10", "program": "our DFT code", "run_in": "r²SCAN+rVV10", "as_run": ["Our DFT code strained the relaxed crystal, in r²SCAN+rVV10."], "in_general": "The cell is strained slightly along each independent direction, its atoms are relaxed, and the elastic constants are read from the stresses, in the ground state's own method and magnetic order. The moduli are Hill's means for a dense polycrystal at 0 K. They say how a perfect crystal gives at first, and nothing of when it yields or breaks. Our DFT code, VASP or ABINIT gives the forces and stresses, and our own scripts fit the constants to them. Outside our DFT code they also relax the atoms, and they correct VASP's stress for its cutoff."}, "notes": ["Our DFT code strained the relaxed crystal, in r²SCAN+rVV10."], "caution": "Some of these results are doubtful; see the notes after them.", "values": {"bulk_modulus_in_GPa": 53, "shear_modulus_in_GPa": 13, "Young's_modulus_in_GPa": 35}, "structure": {"cell": {"a": 6.144}, "sites": [["Hg", "4a", 0, 0, 0], ["Se", "4c", 0.25, 0.25, 0.25]], "relaxed_in": "r²SCAN+rVV10", "starting_structure": "a measured one from the Crystallography Open Database"}, "notes_on_the_results": {"notes": ["Elastic constants in GPa (atoms relaxed under strains of about 2%): C₁₁ = 61.8, C₁₂ = 49.2, C₄₄ = 19.9.", "A polycrystal, by Hill's mean: bulk modulus 53.4 GPa, shear modulus 12.6 GPa, Young's modulus 34.9 GPa, Poisson's ratio 0.39. The crystal is so anisotropic that the mean is only a rough guide, since Reuss's and Voigt's bounds put the shear modulus between 10.7 and 14.4 GPa."]}, "run_times": {"this_calculation": ["Our DFT code, r²SCAN+rVV10 relaxation in a fixed cell for the elastic constants, 2 runs (2 atoms, 19×19×19 k-mesh, 3 steps): 44 to 92 s each on 16 vCPUs (Intel Xeon)."]}}